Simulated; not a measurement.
{"formula": "V2Pd6Zn", "space_group": "Fmmm", "property": "magnetic ground state among collinear orders", "method": {"name": "r²SCAN", "program": "dft", "known_error": "On metals of V to Ni other than oxides and halides in our tests, it told rightly whether a magnet has a net moment or is an antiferromagnet in 82 of 96, made strong magnets' net moments 14% too large on average, and gave moments to 13 of 22 that have no magnetic order. Its competing phases and elements may have used any of our builds. Put on one zero, their energies agreed within 0.13 meV per atom in nine of ten, but about one magnetic run in fifty ended in another state."}, "notes": ["The moments are spins alone, and a site's is that within a sphere whose radius is about 0.4 of its atom's shortest bond.", "Plain r²SCAN's moments in the antiferromagnetic metals that we tested were about right where the measured ones are large, but 1 to 2 μB too high where those are about 2 μB or less. Plain r²SCAN also gives moments, small or large, to many metals that have no magnetic order."], "caution": "Some of these results are doubtful; see the notes after them.", "values": {"magnetic_order": "antiferromagnetic", "kind_of_order_is_decided_in_this_method": true, "net_moment_μB_per_formula_unit": 0.0, "site_moments_μB": {"V": [1.47, -1.47]}, "list_of_orders": [{"order": "spins opposed in all of the V–V pairs at 3.24 Å, all at 4.33 Å and none at 4.91 Å", "energy_meV_per_magnetic_atom": -58}, {"order": "the ground state's order (spins opposed in all of the V–V pairs at 3.24 Å, all at 4.33 Å and all at 4.91 Å)", "energy_meV_per_magnetic_atom": -53}, {"order": "spins opposed in all of the V–V pairs at 3.24 Å, none at 4.33 Å and all at 4.91 Å", "energy_meV_per_magnetic_atom": -49}, {"order": "spins opposed in all of the V–V pairs at 3.24 Å, none at 4.33 Å and none at 4.91 Å", "energy_meV_per_magnetic_atom": -40}, {"order": "no moments", "energy_meV_per_magnetic_atom": 0}]}, "structure": {"cell": {"a": 4.469, "b": 8.783, "c": 13.409}, "sites": [["V", "8i", 0, 0, 0.3368], ["Pd", "8h", 0, 0.3427, 0], ["Pd", "16m", 0, 0.1556, 0.169], ["Zn", "4a", 0, 0, 0]], "relaxed_in": "r²SCAN", "starting_structure": "a calculated one from the Alexandria database"}, "ground_state": {"method": "r²SCAN", "program": "dft", "energy_above_hull_meV_per_atom": 99}, "notes_on_the_results": {"notes": ["By their coarse meshes of k-points, the list's energies can be several meV off.", "Spins are opposed in all of the V–V pairs at 3.23 Å and in all at 4.38 Å. Only some starts reach its moments, and DFT often gives such a metal moments that the real one lacks, so this one's may not be real.", "This is the lowest state found from 13 collinear starts. The list's distances and energies, per V, are from rougher runs with fewer k-points, on the structure relaxed from parallel spins. With the two compared states relaxed and with the full k-points, this state lies 66 meV per V below the state without moments. The order that is lowest in the list ends 3.2 meV per V above this one. The list leaves out further states, from −30 up."]}}